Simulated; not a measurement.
{"formula": "Rb2TlGeBr5", "space_group": "Cmc2_1", "property": "electric field gradients and quadrupole couplings", "method": {"name": "r²SCAN+rVV10", "program": "dft", "known_error": "In our tests on 74 crystals, 83 quadrupole couplings of various elements lay typically 10% from the measured ones, and within 25% four times in five, though small ones can be far off."}, "notes": ["The gradients are for atoms at rest. Vzz is the tensor's principal value of largest size. A coupling is the size of eQVzz/h, for the isotope's tabulated quadrupole moment Q (Stone, IAEA, INDC(NDS)-0833, 2021). A site's number counts its element's sites in the structure's order.", "Spin–orbit coupling is left out, which can move the gradients at and beside Tl. In our tests it moved some heavy elements' by next to nothing, and Bi's in Bi₂Se₃ by over half.", "We haven't compared a gradient at Tl with measurement, so the known error doesn't cover it.", "The remaining notes are on the crystal's structure and ground state.", "Without spin–orbit coupling, the gap in r²SCAN+rVV10 of a halide of Tl or Pb is typically about 10% too narrow."], "caution": "Some of these results are doubtful; see the notes after them.", "values": {"sites": {"Rb1": {"Vzz_1e21_V_per_m2": 2.05, "asymmetry": 0.52, "isotope": "87Rb", "quadrupole_coupling_size_MHz": 6.63, "highest_NQR_line_MHz": 3.46}, "Rb2": {"Vzz_1e21_V_per_m2": -3.88, "asymmetry": 0.95, "isotope": "87Rb", "quadrupole_coupling_size_MHz": 12.5, "highest_NQR_line_MHz": 7.16}, "Tl": {"Vzz_1e21_V_per_m2": 8.75, "asymmetry": 0.19}, "Ge": {"Vzz_1e21_V_per_m2": -4.78, "asymmetry": 0.54, "isotope": "73Ge", "quadrupole_coupling_size_MHz": 22.7, "highest_NQR_line_MHz": 3.69}, "Br1": {"Vzz_1e21_V_per_m2": 24.3, "asymmetry": 0.09, "Vzz_axis": "along a (towards a neighbouring Ge)", "isotope": "79Br", "quadrupole_coupling_size_MHz": 182, "highest_NQR_line_MHz": 90.9}, "Br2": {"Vzz_1e21_V_per_m2": 7.21, "asymmetry": 0.59, "Vzz_axis": "along a", "isotope": "79Br", "quadrupole_coupling_size_MHz": 53.8, "highest_NQR_line_MHz": 28.4}, "Br3": {"Vzz_1e21_V_per_m2": 20.7, "asymmetry": 0.32, "Vzz_axis": "towards a neighbouring Ge", "isotope": "79Br", "quadrupole_coupling_size_MHz": 154, "highest_NQR_line_MHz": 78.4}, "Br4": {"Vzz_1e21_V_per_m2": 13.5, "asymmetry": 0.48, "Vzz_axis": "along its bonds to Ge and Tl", "isotope": "79Br", "quadrupole_coupling_size_MHz": 100, "highest_NQR_line_MHz": 52.1}, "Br5": {"Vzz_1e21_V_per_m2": 31.7, "asymmetry": 0.32, "Vzz_axis": "towards a neighbouring Ge", "isotope": "79Br", "quadrupole_coupling_size_MHz": 237, "highest_NQR_line_MHz": 120}}}, "structure": {"cell": {"a": 5.367, "b": 18.785, "c": 12.11}, "sites": [["Rb", "4a", 0, 0.104, 0], ["Rb", "4a", 0, 0.1422, 0.3682], ["Tl", "4a", 0, 0.2121, 0.6722], ["Ge", "4a", 0, 0.4679, 0.2489], ["Br", "4a", 0, 0.0274, 0.7214], ["Br", "4a", 0, 0.2829, 0.0131], ["Br", "4a", 0, 0.3359, 0.3323], ["Br", "4a", 0, 0.376, 0.6826], ["Br", "4a", 0, 0.4829, 0.941]], "relaxed_in": "r²SCAN+rVV10", "starting_structure": "a calculated one from the Alexandria database"}, "ground_state": {"method": "r²SCAN+rVV10", "program": "dft", "energy_above_hull_meV_per_atom": 36, "magnetic_order": "none"}, "notes_on_the_results": {"notes": ["By Löwdin's projections, Br1's p orbital along the axis of Vzz holds 1.58 electrons, and the two across it 1.90 each on average; Br3's p orbital along the axis of Vzz holds 1.67 electrons, and the two across it 1.88 each on average; Br5's p orbital along the axis of Vzz holds 1.57 electrons, and the two across it 1.92 each on average. These counts move charge from anions to cations, so they compare only between sites with like neighbours, and to about 0.03 electron. In our tests such counts followed large changes of a gradient, but not always those of about 10%.", "Where the asymmetry is near 1, Vzz's sign and axis say little."]}, "run_times": {"this_property": ["r²SCAN+rVV10 single point with electric field gradients (18 atoms, 81 k-points): 30 s on 16 vCPUs (Intel Xeon).", "r²SCAN+rVV10 single point (18 atoms, 81 k-points): 29 s on 16 vCPUs (Intel Xeon).", "Together these used 16 vCPU-minutes."]}}